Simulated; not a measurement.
{"formula": "Ca2AgSi2", "space_group": "C2/m", "property": "relaxed structure and formation energy", "method": {"name": "r²SCAN", "program": "dft", "known_error": "On alloys and other crystals with few anions or none in our tests, it missed measured formation enthalpies by 0.05 eV per atom and volumes by 1.5% on average. Its competing phases and elements may have used any of our builds. Put on one zero, their energies agreed within 0.13 meV per atom in nine of ten, but about one magnetic run in fifty ended in another state."}, "notes": ["A learned potential took the relaxation's first steps, and DFT finished it. No distortion of lower symmetry was looked for, except any that an order of spins or orbitals brings, so the crystal may be unstable against one.", "The hull is built from a list of measured and predicted phases of these elements, in the same method. Most of those were relaxed by a learned potential and then loosely by DFT, which in a few left the potential's cell as it was.", "In our tests the cohesive energies of 22 transition metals missed by 0.4 eV per atom on average, and a compound carries its elements' errors in proportion.", "The states at the Fermi level are averaged over about 0.1 eV.", "A label such as Ca1 counts that element's sites, in the structure's order.", "The formation energy is relative to fcc Ca, fcc Ag and diamond Si.", "Our list of phases has no other structure of this formula, so none was compared."], "structure": {"cell": {"a": 10.705, "b": 4.433, "c": 10.592, "beta": 118.67}, "sites": [["Ca", "4i", 0.0162, 0, 0.3279], ["Ca", "4i", 0.1898, 0, 0.106], ["Ag", "4i", 0.2692, 0, 0.6495], ["Si", "4i", 0.3744, 0, 0.4398], ["Si", "4i", 0.4862, 0, 0.1067]], "relaxed_in": "r²SCAN", "before_relaxation": {"source": "a calculated one from the Alexandria database", "space_group": "C2/m", "cell": {"a": 10.764, "b": 4.445, "c": 10.565, "beta": 118.49}, "sites": [["Ca", "4i", 0.012, 0, 0.3259], ["Ca", "4i", 0.1891, 0, 0.1056], ["Ag", "4i", 0.2711, 0, 0.6469], ["Si", "4i", 0.3745, 0, 0.44], ["Si", "4i", 0.4848, 0, 0.1069]]}}, "values": {"formation_energy_eV_per_atom": -0.502, "energy_above_hull_meV_per_atom": 12, "cohesive_energy_eV_per_atom": 3.78, "band_gap_eV": 0.0, "states_at_fermi_level_per_eV_per_atom": 0.31, "unenhanced_sommerfeld_coefficient_mJ_per_K2_per_mol_of_atoms": 0.73, "density_g_per_cm3": 3.68, "volume_Å3_per_atom": 22.05, "magnetic_order": "none", "dimensions_of_bonding": 3, "is_polar": false, "nearest_neighbours_Å": {"Si–Si": 2.36, "Ag–Si": 2.6, "Ca–Si": 3.08}, "neighbours": {"Ca1": "7 Si at 3.09 to 3.43 Å, 4 Ag (2 at 3.12 and 2 at 3.18 Å) and 4 Ca (1 at 3.63, 1 at 3.82 and 2 at 3.84 Å)", "Ca2": "6 Si at 3.08 to 3.17 Å, 2 Ag at 3.27 Å and 6 Ca at 3.58 to 3.84 Å", "Ag": "4 Si (2 at 2.60, 1 at 2.65 and 1 at 2.93 Å) and 6 Ca (2 at 3.12, 2 at 3.18 and 2 at 3.27 Å)", "Si1": "1 Si at 2.36 Å, 3 Ag (2 at 2.60 and 1 at 2.93 Å) and 6 Ca at 3.09 to 3.43 Å", "Si2": "1 Si at 2.42 Å, 1 Ag at 2.65 Å (Si–Si–Ag 114°) and 7 Ca at 3.08 to 3.17 Å"}, "shortest_distances_of_other_pairs_Å": {"Ag–Ag": 3.72}, "lowest_mixture_of_other_formulas": [{"formula": "Ca3AgSi3", "space_group": "C2/m", "share_of_atoms": 0.8, "formation_energy_eV_per_atom": -0.544, "structure_is_by_analogy": true}, {"formula": "Ca2AgSi3", "space_group": "Fmmm", "share_of_atoms": 0.114, "formation_energy_eV_per_atom": -0.516, "structure_is_from": "the Materials Project"}, {"formula": "Ca2Ag7", "space_group": "Cmcm", "share_of_atoms": 0.086, "formation_energy_eV_per_atom": -0.218, "structure_is_from": "the Materials Project"}], "energy_above_that_mixture_meV_per_atom": 12}, "notes_on_the_results": {"notes": ["No moments survive from a start with parallel spins."]}, "run_times": {"relaxation_and_ground_state": ["The learned potential PET-MAD, first guess at the structure, which DFT may not use (10 atoms): 11 s on 4 vCPUs (AMD EPYC).", "r²SCAN single point, 2 runs (10 atoms): 13 s (50 k-points, spin-polarised) and 16 s (192 k-points, light settings) on 4 vCPUs (AMD EPYC).", "r²SCAN single point, 2 runs (10 atoms): 8 s (192 k-points, spin-polarised, light settings) and 13 s (450 k-points) on 16 vCPUs (AMD EPYC).", "r²SCAN relaxation (10 atoms, 196 k-points, 6 steps): 22 s on 16 vCPUs (AMD EPYC).", "r²SCAN single point with band energies (10 atoms, 240 k-points, bands at 278 k-points): 19 s on 16 vCPUs (AMD EPYC).", "Together these used 19 vCPU-minutes."]}}